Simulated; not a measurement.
{"formula": "MgPdPtAu", "space_group": "Pmmm", "property": "optical response and colour of a metal", "method": {"name": "r²SCAN", "program": "dft", "known_error": "In our tests on 21 metals, its reflectance near 633 nm missed the measured one by 4 percentage points in the median, but by 19 to 28 in copper, TiN and AuAl₂, and in an earlier test by 38 in VN."}, "notes": ["The spectrum is that of independent particles, without local fields or spin–orbit coupling. The free electrons' damping isn't calculated, but taken as 0.1 eV. The transitions between bands are smeared by 0.1 eV, and their lifetimes, which would smooth peaks and dips, are left out.", "A reflectance is a flat surface's at normal incidence, and the colour is that of its mirror reflection in daylight. They and ε are means over polarisations. The film is free-standing and has that mean ε, and the sunlight is AM1.5G. The sphere is far smaller than the wavelength, and a value for a range is a mean over photon energy.", "r²SCAN puts the filled d bands of Au too high, so any transitions from them begin too low, in a true metal by some tenths of an eV.", "The lowest plasmon is taken as the first energy at which ε₁ rises through zero with an ε₂ under 2, or under 5 if that zero is sharp."], "structure": {"cell": {"a": 3.912, "b": 4.006, "c": 4.028}, "sites": [["Mg", "1a", 0, 0, 0], ["Pd", "1f", 0.5, 0.5, 0], ["Pt", "1d", 0.5, 0, 0.5], ["Au", "1g", 0, 0.5, 0.5]], "relaxed_in": "r²SCAN", "starting_structure": "a calculated one from the Alexandria database"}, "values": {"unscreened_plasma_energy_of_free_electrons_eV": 6.14, "least_unscreened_plasma_energy_over_polarisations_eV": 5.69, "polarisation_of_plasmon_and_onset": "along b", "lowest_plasmon_eV": null, "interband_onset_eV": null, "reflectance_percent": {"450 nm": 61, "550 nm": 62, "633 nm": 59, "650 nm": 59}, "permittivity_at_633_nm": {"ε1": -3.3, "ε2": 24}, "interband_ε2": {"0.5 eV": 31, "0.75 eV": 24, "1 eV": 18, "1.25 eV": 20, "1.5 eV": 22, "2 eV": 24, "3 eV": 11, "5 eV": 5.5}, "plasmonic_quality_−ε1/ε2_at_633_nm": 0.14, "colour_CIELAB": {"L*": 83, "a*": -1, "b*": 1, "C*": 1}, "sunlight_absorbed_by_an_opaque_piece_percent": 36, "daylight_through_a_10_nm_film_percent": 20, "width_of_hyperbolic_range_eV": 0.0, "absorption_of_a_small_sphere_in_water_um2_per_um3": {"400 to 700 nm": 16, "700 to 1350 nm": 5.8}, "mean_interband_ε2_from_800_to_2500_nm": 22}, "ground_state": {"method": "r²SCAN", "program": "dft", "energy_above_hull_meV_per_atom": 29, "magnetic_order": "none"}, "notes_on_the_results": {"notes": ["The free electrons' plasma energy is 6.14 eV (6.3 along a, 6.4 along b and 5.7 along c). The plasmon is given for light polarised along b, where the crystal conducts best. That polarisation's ε₁ first rises through zero at 1.49 eV, but with an ε₂ of 21 that is too damped to count as a plasmon. That polarisation has no plasmon up to 24 eV.", "Up to 8 eV, the mean ε₂ of the transitions between bands has a local peak of 24 at 1.8 eV. For light polarised along b, the ε₂ of the transitions between bands is already over 1 at 0.3 eV, the lowest energy that is looked at, so no onset is given.", "The absorption of a small sphere of it in water has no strong, clear peak between 0.5 and 5 eV, but rises to 85 μm² per μm³ by 5 eV. The sphere's plasmon needs ε₁ near −3.5 and a small ε₂.", "From 6.08 eV to 7.87 eV, ε₁ is negative for one polarisation and positive for another, and that is the widest of several such stretches. But to count as hyperbolic it has to be larger in size than ε₂ in both, and no such range is 0.05 eV wide. Within that stretch it comes nearest at 6.71 eV, where ε is −0.51 + 3.2i along a, −0.49 + 3.9i along b and 0.61 + 4.0i along c."]}, "run_times": {"this_property": ["r²SCAN single point with independent-particle optics (4 atoms, 896 k-points, 448-point k-mesh for the optics, 63 bands, k·p interpolation between the k-points): 57 s on 4 vCPUs (AMD EPYC)."]}}